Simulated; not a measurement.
{"film": "ZrSi2", "face": "ZrSi₂(021)", "precursor": "Zr(CH3O)(MeCp)2(CH3)", "co_reactants": ["SiH4", "H2"], "abbreviations": {"MeCpH": "1-methylcyclopentadiene, C6H8", "MeCp": "methylcyclopentadienyl, C6H7"}, "about": "A calculated cycle of thermal atomic layer deposition (ALD), in growth on one face of the film itself, so it says nothing of nucleation on another material. Its values are calculated, and use a measurement only where they say so. The precursor and the process may never have been tried, and volatility wasn't calculated. * marks an adsorbed species, (g) a gas and (s) a solid. Formulas show which atoms are joined, and no multiple bonds.", "caveat": "In rev-vdW-DF2's tests of this slab with Cl, CO and an adatom, a finer k-mesh than the energies' moved an energy of adsorption by up to 0.02 eV (1.3%), a wider cell (where the site was the same) by 0.03 eV (2.3%), and more held layers by 0.10 eV (7.1%), where the percentages are of those energies' mean size. By rev-vdW-DF2's static energies this ending would take up more Si even at the film's Si-poor limit, so a lone fragment here binds to a face that would probably be partly covered.", "series": ["Thermal ALD on ZrSi₂(021) with SiH4 and then H2, in which the metal's precursor changes", "Thermal ALD on ZrSi₂(021) from Zr(CH3O)(MeCp)2(CH3), in which the co-reactant changes", "Thermal ALD from Zr(CH3O)(MeCp)2(CH3) and SiH4 and then H2, in which the film or its face changes"], "conditions": "Zr(CH3O)(MeCp)2(CH3) at 10 Pa for 2 s, then SiH4 at 100 Pa for 10 s, then H2 at 100 Pa for 10 s, each followed by 5 s in vacuum.", "method": {"slab": "The slab was cut from the crystal at rev-vdW-DF2's lattice (a = 3.698, b = 14.789, c = 3.674 Å), and is 8.9 Å thick, with its lowest 56% of atoms held and Si outermost. In rev-vdW-DF2 it had the lowest surface energy, by only 2.8%, of 36 endings of 9 low-index faces that aren't polar, each in its smallest cell, at chemical potentials midway between those of the film's equilibria with its two neighbouring solids.", "dft": "Plane-wave PAW DFT in our DFT code. Each adsorbed fragment and each step was calculated alone on a slab about 11 to 14 Å wide. Learned potentials proposed poses and paths, and rev-vdW-DF2 gave the structures and the adsorbates' harmonic vibrations. r²SCAN+rVV10, optB88-vdW and RPBE are single points on those. optB88-vdW is close kin to rev-vdW-DF2, so their agreement shows little. RPBE has no dispersion, and can leave a molecule unbound on those structures, which acts as a false barrier to its landing, so its kinetics means little for bulky precursors.", "network": "The steps were listed by rule: the loss of each ligand, the scissions of small fragments, chosen transfers of H and of ligands, and the ways to volatile products. A step outside that list may be faster. A metal complex or silane that any of our cycles doses is taken only in the pose in which it lands, even where a step makes it on the face. Some have a form that is lower by 0.2 to about 2 eV, so such a step can be far too slow. A larger ligand breaks down only by the one or two routes that a rough search with the learned potential PET-MAD found easiest, and takes H in one order. That choice matters: for one Ru precursor, adding other cycles' carbon fragments cut the growth 7 to 600 times, and the precursor's own deposition thousands of times.", "rates": "Harmonic transition-state theory, on the adsorbates' own modes less a saddle's lowest, with those under 50 cm⁻¹ raised to that, and ideal gases with their full entropy. There's no tunnelling, and equivalent paths count once. Diffusion and a molecule's landing in its adsorbed state are assumed to have no barrier. An atom joins or leaves a solid, with no barrier, as a bare adatom. On a flat face a lone one usually lies well above the solid, so the last ligand may leave more easily at a real step or island. A metal atom can also do so with one of the face's O, as at a kink, and in a further run with one halogen. Either can give etching, which may or may not be real. Where DFT's layers of a compound film's own elements, or of Al or Zn, gather into islands, atoms also pass straight between those and the solids, which can speed etching as well as growth, though a step's values are a lone adatom's. Other atoms first have to leave theirs.", "simulation": "Our own mean-field rate equations, with 15 sites a nm² and nothing fitted to measurements, ran from the clean face for up to 100 cycles. Residues can go on building up for thousands, so even a growth that isn't marked as still changing may later fall, or stop. By-products never return, one with a metal, Si or B but no C or H leaves no faster than its vapour pressure in that functional allows (where it isn't also a reactant, and the calculated solids and 100 Pa of O2 can make it up; RPBE's is often many powers of ten above the others', and can give false etching), and the face keeps its structure. In a cycle, residues stay on top and block the face, and a solid that their chemical potentials favour is only noted. The precursor was also run by itself, on the steps that all its cycles on this face share, and once more with its metal's carbides, nitrides, oxides and phosphides free to grow and one atomic layer of the film within reach. Any carbon of its own can also become graphite, with no barrier, in a third such run, and in no other. In those three its own O, and its N except on a nitride, are crowded as its other fragments are. No other solid has a surface of its own, so the model can miss the growth of an oxide that ends a real window. The cycles ended sooner only where they repeated exactly, or were very slow to integrate. Any others are marked as still changing if their deposit varied by over 5% plus 0.005 atoms a nm² in the last 30, unless they swing. A swing's mean can depend on the time steps. The metal and each calculated compound of the film's two elements can grow, with no barrier to nucleation or to mixing, though a bare metal atom reaches a compound only through its pure solid, and one atomic layer of the earlier film can react in each cycle, or in the whole of a reactant's run by itself. Many windows rest on that depth. Si or B that nothing takes up stays adsorbed, so its dose limits itself by assumption. Bare foreign adatoms that are under 1e-20 a site name no solid, unless the face also holds islands of them, or bare carbon chains.", "crowding": "A fragment's binding weakens as in DFT's layers of it, or of one with the same two or more atoms other than H, and steeply beyond the densest, which a small cell can make too sharp for a large ligand. Any other, and NH3, is raised by the layer's spreading pressure times its van der Waals footprint, and if it's volatile by at most its binding. Any attraction in DFT's layers is left out, unless single atoms gather into islands. A gas with a calculated vapour pressure counts as volatile above 1e-4 Pa, a sharp switch that can itself start or stop the growth. Only this cycle's own layers lend their curves, so another cycle on this face may crowd the same fragment differently. A molecule that may lie on top of the layer takes almost no room, so one that evaporates slowly can pile up past a layer. A metal complex's saddle is raised as its reactants are, and any other by the mean of its two sides. There are no hydrogen bonds between unlike species, so NH3 and H2O are hindered too much. In 5678 of our rev-vdW-DF2 calculations of a fragment or a saddle in a layer of another, made after this rule was chosen, the mean rise was 0.52 eV, and 0.80 eV by this rule, whose mean error was 0.50 eV (77% of the rises' mean size). 40% of those layers were of O, CO, Cl or F, and 75% on pure metals. A full layer can jam, since a step's products need their whole size in it, which can give a false lack of growth. Growth can be very sensitive to those sizes: making one residue 7% smaller cut one cycle's a hundredfold, and giving fragments that differ only in H their own sizes, in place of one, moved some onsets by over 200 K, in several functionals alike. The model also assumes that H crowds only H, that bare metal atoms crowd only each other, that a co-reactant's own O, N, halogen, Si, B, Al or Zn species crowd only each other (but for O beside a halide or oxide precursor), and that all the rest crowd each other. In DFT's layers those groups do crowd each other. The assumption stands in for a real layer's defects and for reactions on top of it, so the groups' amounts can add up to more than a real face holds. One further run has a single group. Where a layer was calculated in two cells, and its lone fragment binds more strongly in the wider one than in the narrower, that gain is left out, as is any smaller repulsion."}, "checks_against_measurements": ["This model missed our pass mark against published processes (70% of each outcome right, and temperatures within 50 K, better than guessing their median and 75% in order). So did an earlier version, whose cases guided its changes. It ran at its own doses, on flat faces, and is fitted to no case, but wasn't built blind to any. Growth counted, self-limited or not, at any temperature that the paper tried, unless one foreign solid stayed favoured. The figures are rev-vdW-DF2's. Its new cases are too few for a pass. Of 6 processes that grew the metal, it grew it in 3, but all of those are just old cases with one more dose. In 6 that grew an oxide or a nitride, it grew no metal, but nothing else either. For 7 precursors, its temperatures of decomposition were a mean 219 K from the published ones (42% of the absolute temperature; +162 K with its sign), or 120 K (23%; +40 K) if their carbon can become graphite, against 85 K for guessing their median. Many of the published ones are only upper bounds, and one is disputed. On the old cases, which are no test of the changes, it grew the metal in 19 of the 24 that did (RPBE in 4, and rev-vdW-DF2 in 2 if every adsorbate crowds every other), and wrongly in 3 of the 11 that didn't. It was off by 78 K (16%; +58 K) in 18 lowest reported temperatures of growth, against 47 K for guessing, and by 267 K (50%; +255 K) in 8 of decomposition, or 126 K (24%; +37 K) with graphite, against 86 K. Temperatures outside 50 to 650 °C count as those ends, and without graphite 9 of the 15 precursors didn't decompose below 650 °C. Most of the processes that grew the metal burn the ligands of Ru, Rh or Ir, and none confirms the model's growth from a chloride, or of a silicide or an aluminide.", "The model also missed our pass mark on published processes for Co, Cu, Ni, Pt, W and four nitrides, with no silicide or aluminide among them. They were listed beforehand, but the model was then changed after runs on closely related cycles, and a few weren't calculated. In rev-vdW-DF2 it grew the metal in 13 of 15 that did (7 if every adsorbate crowds every other, and 4 in RPBE), though two of those were only a Cu precursor's own decomposition. The count stayed at 13 until more of nitrogen's steps were added, which made it 14, but that came after these results had been seen, so the gain is no test. It grew the metal in just 2 of 12 more that had been set aside as poorer tests. It grew a conducting nitride in 2 of 10 that did, and only from 450 °C. Of 28 that gave an oxide, another nitride or nothing, it wrongly grew the conductor in 11 (4 with that crowding), and nothing in 14. With O₂ or O₃ as the only co-reactant, all 12 processes of Co, Cu, Ni and W really gave oxides, but it gave the metal in 7. It was off by a mean 122 K (23% of the absolute temperature; +89 K with its sign) in 11 lowest reported temperatures of growth, most of all on the nitrides, against 79 K for guessing their median. In 11 temperatures of decomposition, many only bounds and none on Cu or Ni, it was off by 264 K (51%; +264 K), or 135 K (26%; +84 K) with graphite, against 66 K. Those figures count as 650 °C the 2 that didn't grow below that, and the 7 that didn't decompose (1 with graphite).", "Against the tabulated enthalpies of 26 whole reactions of 12 precursors (halides, carbonyls and RuO₄), for each molecule of precursor, the mean absolute error was 1.57 eV (47% of the mean size) in rev-vdW-DF2, 1.59 (47%) in r²SCAN+rVV10, 1.94 (57%) in optB88-vdW and 1.76 (52%) in RPBE. Every one was too far uphill in every method, so the methods' spread doesn't show this error. VASP repeated three of them in all but RPBE, and was a further 0.05 to 0.36 eV uphill (2% to 13% of the error). In rev-vdW-DF2, 93 differences between them of over 0.3 eV (5.1 on average) were 15% off, and 95% had the right sign. So rev-vdW-DF2 missed our pass mark (0.5 eV and 15%). For 3 that burn two precursors' ligands, the mean absolute error was 5.53 eV (8.9% of the mean size) in rev-vdW-DF2, 4.46 (7.1%) in r²SCAN+rVV10, 5.67 (9.1%) in optB88-vdW and 4.88 (7.8%) in RPBE. So rev-vdW-DF2 missed our pass mark (the same).", "Against 15 barriers of small molecules on Ru, Rh, Ir and NiAl, derived from measurements (three are those of functionals that match molecular beams, one of them RPBE), the mean absolute error was 0.41 eV (46% of the mean size) in rev-vdW-DF2, 0.50 (55%) in r²SCAN+rVV10, 0.35 (39%) in optB88-vdW and 0.16 (18%) in RPBE. On average rev-vdW-DF2 put the 7 from the gas 0.56 eV (77%) too low, the 5 splittings on the surface 0.29 eV (31%) too low and the 3 recombinations 0.28 eV (22%) too high. In rev-vdW-DF2, 29 differences between them of over 0.2 eV (0.87 on average) were 58% off, and 86% had the right sign. So rev-vdW-DF2 missed our pass mark (0.2 eV and 25%, with differences under 50% off and 85% right in sign). RPBE met it. Trends between faces are barely tested. No measured case had a halogen, a precursor or a large ligand, or was on Mo or a silicide.", "Against 9 binding energies of H, O and small molecules on Ru, Rh and Ir, derived from measurements, the mean absolute error was 0.33 eV (29% of the mean size) in rev-vdW-DF2, 0.49 (43%) in r²SCAN+rVV10, 0.33 (29%) in optB88-vdW and 0.29 (25%) in RPBE. In rev-vdW-DF2, all of them were too strong. RPBE's error is mostly that of NH₃ and two alkanes, which it binds too weakly or not at all. In rev-vdW-DF2, 7 differences between them of over 0.2 eV (0.61 on average) were 25% off, and 100% had the right sign. So rev-vdW-DF2 missed our pass mark (0.2 eV and 25%, with differences under 50% off and 85% right in sign). Trends between faces are barely tested. No measured case had a halogen, a precursor or a large ligand, or was on Mo or a compound."], "this_network": {"fragments": 93, "steps": {"with a saddle": 131, "with no saddle on their lowest proposed path": 3, "with an estimated top": 8, "left out for want of a value": 1}, "layers": 15, "left_out": ["Zr(MeCp)* → Zr* + (MeCp)*"]}, "how_steps_are_given": "Each functional's list is the reaction energy and the barrier (electronic, in eV), and log10 of the rate constant per second at 200, 300 and 400 °C. All are for the bare face, and count from reactants that lie apart, so crowding changes them. A rate is the constant times each reactant's coverage, and a landing's is for one site at its dose's pressure. The bonds and the prefactor are rev-vdW-DF2's, and the prefactor goes with the electronic barrier at 300 °C. The lists of fastest steps rank only scissions, chosen transfers and desorption, and not additions or most other reverse steps, which may be faster.", "cycle": {"simulation": "rev-vdW-DF2's at 550 °C", "outcome": "self-limited growth, with solid SiC favoured", "its last cycle's balance for each Zr atom, to two figures, without traces but with side reactions, which an endless supply of gas can make huge": "Zr(CH3O)(MeCp)2(CH3)(g) + 2 SiH4(g) → ZrSi2(s) + 0.57 cyclo[C(CH2)CHCHCHCH](g) + 2.8 C2H4(g) + 0.052 HCHO(g) + 2.1 C2H2(g) + 0.84 CO(g) + 4.5 H2(g)", "route": "One closed route along that cycle's net flows, for one unit of ZrSi2. Others run beside it, so its net reaction needn't be the balance. On balance this route takes up no H2.", "net": {"reaction": "Zr(CH3O)(MeCp)2(CH3)(g) + 2 SiH4(g) → ZrSi2(s) + 2 cyclo[C(CH2)CHCHCHCH](g) + 1/2 C2H2(g) + CO(g) + 15/2 H2(g)", "electronic energy, and free energy at 200, 300 and 400 °C with each gas at 1 bar, in eV": {"rev-vdW-DF2": [7.06, 1.2, 0.19, -0.83], "r²SCAN+rVV10": [8.09, 2.22, 1.21, 0.19], "optB88-vdW": [7.33, 1.47, 0.46, -0.56], "RPBE": [6.41, 0.54, -0.47, -1.49]}, "agreement": "The functionals disagree on the sign at 300 °C, where they differ by up to 1.68 eV, or 288% of its mean size."}, "doses": [{"dose": "Zr(CH3O)(MeCp)2(CH3)", "sum": "Zr(CH3O)(MeCp)2(CH3)(g) + 2 Si* → ZrSi2(s) + 2 cyclo[C(CH2)CHCHCHCH](g) + 1/2 CCC* + 1/2 CO(g) + 4 H2(g) + 1/2 O*", "steps": [{"step": "Zr(CH3O)(MeCp)2(CH3)(g) → Zr(CH3O)(MeCp)2(CH3)*", "rev-vdW-DF2": [-1.42, 0.0, 3.7, 3.6, 3.6], "r²SCAN+rVV10": [-1.62, 0.0, 3.7, 3.6, 3.6], "optB88-vdW": [-1.5, 0.0, 3.7, 3.6, 3.6], "RPBE": [0.06, 0.06, -4.2, -3.9, -3.6]}, {"step": "Zr(CH3O)(MeCp)2(CH3)* → Zr(CH3O)(MeCp)2* + CH3*", "note": "Its top isn't a converged saddle, but is held where a learned potential's was.", "rev-vdW-DF2": [-1.16, 0.29, 10.9, 11.4, 11.8], "r²SCAN+rVV10": [-1.2, 0.37, 10.1, 10.7, 11.2], "optB88-vdW": [-1.1, 0.25, 11.3, 11.8, 12.1], "RPBE": [-0.54, 0.01, 13.0, 13.1, 13.1], "log10_prefactor": 14.0}, {"step": "Zr(CH3O)(MeCp)2* → Zr(MeCp)2* + CH3O*", "note": "Its lowest proposed path had no saddle. Any further barrier is the height of a pose on that path over the lowest one.", "rev-vdW-DF2": [-0.6, 3.4, 5.0, 6.1], "r²SCAN+rVV10": [-0.65, 0.95, 2.7, 4.4, 5.6], "optB88-vdW": [-0.52, 0.9, 3.2, 4.8, 6.0], "RPBE": [-0.56, 1.05, 1.6, 3.5, 4.9], "log10_prefactor": 12.8}, {"step": "Zr(MeCp)2* → Zr(MeCp)* + (MeCp)*", "note": "Its top is the highest of several saddles.", "rev-vdW-DF2": [-0.33, 1.17, 1.1, 3.2, 4.7], "r²SCAN+rVV10": [-0.33, 1.22, 0.6, 2.8, 4.3], "optB88-vdW": [-0.28, 1.14, 1.5, 3.5, 5.0], "RPBE": [-0.3, 1.18, 1.0, 3.1, 4.6], "bonds_at_the_saddle": "Zr–C 2.52 Å", "log10_prefactor": 13.5}, {"step": "Zr(MeCp)* → Zr(cyclo[C(CH2)CHCHCHCH])* + H*", "rev-vdW-DF2": [-0.11, 1.21, 1.3, 3.3, 4.7], "r²SCAN+rVV10": [-0.2, 1.31, 0.3, 2.4, 3.9], "optB88-vdW": [-0.06, 1.27, 0.7, 2.8, 4.3], "RPBE": [0.04, 1.4, -0.8, 1.6, 3.2], "bonds_at_the_saddle": "C–H 1.86 Å", "log10_prefactor": 13.9}, {"step": "Zr(cyclo[C(CH2)CHCHCHCH])* → Zr* + cyclo[C(CH2)CHCHCHCH]*", "rev-vdW-DF2": [1.51, 2.4, -11.8, -7.5, -4.4], "r²SCAN+rVV10": [1.54, 2.57, -13.7, -9.0, -5.7], "optB88-vdW": [1.56, 2.4, -11.9, -7.5, -4.4], "RPBE": [1.79, 2.68, -14.8, -9.9, -6.5], "bonds_at_the_saddle": "Zr–C 2.87 Å", "log10_prefactor": 13.6}, {"step": "(MeCp)* → cyclo[C(CH2)CHCHCHCH]* + H*", "rev-vdW-DF2": [-0.42, 1.03, 2.6, 4.3, 5.4], "r²SCAN+rVV10": [-0.56, 1.1, 1.9, 3.7, 5.0], "optB88-vdW": [-0.36, 1.11, 1.9, 3.6, 4.9], "RPBE": [-0.27, 1.31, -0.3, 1.9, 3.4], "bonds_at_the_saddle": "C–H 1.68 Å", "log10_prefactor": 13.3}, {"step": "cyclo[C(CH2)CHCHCHCH]* → cyclo[C(CH2)CHCHCHCH](g)", "times": "2", "rev-vdW-DF2": [2.32, 2.32, -6.4, -2.2, 0.8], "r²SCAN+rVV10": [2.6, 2.6, -9.3, -4.6, -1.3], "optB88-vdW": [2.25, 2.25, -5.7, -1.6, 1.3], "RPBE": [1.07, 1.07, 6.9, 8.8, 10.1], "log10_prefactor": 18.2}, {"step": "CH3O* → CH3* + O*", "rev-vdW-DF2": [-1.37, 1.55, -2.5, 0.3, 2.2], "r²SCAN+rVV10": [-1.42, 1.79, -5.0, -1.8, 0.4], "optB88-vdW": [-1.4, 1.49, -1.8, 0.8, 2.7], "RPBE": [-1.23, 1.59, -2.9, -0.1, 1.9], "bonds_at_the_saddle": "C–O 2.04 Å", "log10_prefactor": 13.9}, {"step": "CH3* → CH2* + H*", "times": "2", "rev-vdW-DF2": [0.31, 1.05, 3.0, 4.7, 5.9], "r²SCAN+rVV10": [0.3, 1.15, 2.0, 3.9, 5.2], "optB88-vdW": [0.3, 1.08, 2.7, 4.5, 5.7], "RPBE": [0.39, 1.14, 2.1, 4.0, 5.3], "bonds_at_the_saddle": "C–H 1.79 Å", "log10_prefactor": 14.0}, {"step": "CH2* → CH* + H*", "times": "2", "rev-vdW-DF2": [-0.38, 0.76, 6.0, 7.2, 8.0], "r²SCAN+rVV10": [-0.44, 4.7, 6.1, 7.1], "optB88-vdW": [-0.32, 0.83, 5.2, 6.6, 7.5], "RPBE": [-0.29, 4.7, 6.1, 7.1], "bonds_at_the_saddle": "C–H 1.63 Å", "log10_prefactor": 13.9}, {"step": "CH* → C* + H*", "times": "3/2", "rev-vdW-DF2": [0.1, 1.62, -3.0, -0.1, 1.9], "r²SCAN+rVV10": [0.07, 1.73, -4.1, -1.1, 1.0], "optB88-vdW": [0.06, 1.6, -2.8, 0.0, 2.0], "RPBE": [0.19, 1.65, -3.4, -0.5, 1.6], "bonds_at_the_saddle": "C–H 1.68 Å", "log10_prefactor": 14.1}, {"step": "CH* + C* → CHC*", "times": "1/2", "rev-vdW-DF2": [0.7, 1.85, -6.5, -3.1, -0.7], "r²SCAN+rVV10": [0.84, 2.13, -9.5, -5.6, -2.8], "optB88-vdW": [0.69, 1.83, -6.3, -2.9, -0.5], "RPBE": [0.7, 1.91, -7.1, -3.6, -1.1], "bonds_at_the_saddle": "C–C 2.25 Å", "log10_prefactor": 13.2}, {"step": "CHC* → C2* + H*", "times": "1/2", "rev-vdW-DF2": [-0.05, 1.24, 1.3, 3.4, 4.9], "r²SCAN+rVV10": [-0.19, 1.27, 1.0, 3.1, 4.7], "optB88-vdW": [-0.07, 1.27, 1.1, 3.2, 4.7], "RPBE": [0.05, 1.32, 0.4, 2.7, 4.3], "bonds_at_the_saddle": "C–H 1.63 Å", "log10_prefactor": 14.3}, {"step": "C2* + C* → CCC*", "times": "1/2", "rev-vdW-DF2": [0.04, 1.43, -2.0, 0.6, 2.4], "r²SCAN+rVV10": [0.2, 1.71, -5.0, -1.9, 0.3], "optB88-vdW": [0.09, 1.43, -2.1, 0.5, 2.4], "RPBE": [-0.04, 1.44, -2.2, 0.5, 2.3], "bonds_at_the_saddle": "C–C 1.91 Å", "log10_prefactor": 13.1}, {"step": "C* + O* → CO*", "times": "1/2", "rev-vdW-DF2": [1.79, 2.7, -15.4, -10.5, -6.9], "r²SCAN+rVV10": [1.96, 2.91, -17.7, -12.3, -8.6], "optB88-vdW": [1.86, 2.73, -15.7, -10.7, -7.2], "RPBE": [1.42, 2.64, -14.8, -10.0, -6.5], "bonds_at_the_saddle": "C–O 1.86 Å", "log10_prefactor": 13.3}, {"step": "CO* → CO(g)", "times": "1/2", "rev-vdW-DF2": [1.13, 1.13, 4.3, 6.2, 7.5], "r²SCAN+rVV10": [1.13, 1.13, 4.3, 6.2, 7.6], "optB88-vdW": [1.12, 1.12, 4.4, 6.3, 7.7], "RPBE": [0.7, 0.7, 8.9, 10.0, 10.8], "log10_prefactor": 16.2}, {"step": "2 H* → H2*", "times": "4", "rev-vdW-DF2": [0.97, 1.3, 0.1, 2.5, 4.1], "r²SCAN+rVV10": [1.15, 1.46, -1.6, 1.0, 2.9], "optB88-vdW": [0.96, 1.33, -0.2, 2.1, 3.8], "RPBE": [0.93, 1.29, 0.2, 2.5, 4.1], "bonds_at_the_saddle": "H–H 1.20 Å", "log10_prefactor": 13.8}, {"step": "H2* → H2(g)", "times": "4", "rev-vdW-DF2": [0.14, 0.14, 13.0, 13.1, 13.1], "r²SCAN+rVV10": [0.17, 0.17, 13.0, 13.1, 13.1], "optB88-vdW": [0.11, 0.11, 13.0, 13.1, 13.1], "RPBE": [-0.06, 0.0, 13.0, 13.1, 13.1], "log10_prefactor": 14.3}, {"step": "Zr* → Zr(s)", "reaction_energy_eV": {"rev-vdW-DF2": 0.42, "r²SCAN+rVV10": 0.54, "optB88-vdW": 0.37, "RPBE": 0.44}}, {"step": "1/2 Zr(s) + Si* → 1/2 ZrSi2(s)", "times": "2", "reaction_energy_eV": {"rev-vdW-DF2": -0.78, "r²SCAN+rVV10": -0.8, "optB88-vdW": -0.73, "RPBE": -0.72}}]}, {"dose": "SiH4", "sum": "2 SiH4(g) → 4 H2(g) + 2 Si*", "steps": [{"step": "SiH4(g) → SiH4*", "times": "2", "rev-vdW-DF2": [-0.35, 0.0, 5.2, 5.1, 5.1], "r²SCAN+rVV10": [-0.35, 0.0, 5.2, 5.1, 5.1], "optB88-vdW": [-0.36, 0.0, 5.2, 5.1, 5.1], "RPBE": [0.14, 0.14, 1.3, 1.8, 2.1]}, {"step": "SiH4* → SiH3* + H*", "times": "2", "note": "Its top is the highest of several saddles.", "rev-vdW-DF2": [-1.35, 0.17, 10.3, 10.5, 10.7], "r²SCAN+rVV10": [-1.55, 0.19, 10.1, 10.4, 10.6], "optB88-vdW": [-1.26, 0.22, 9.7, 10.1, 10.3], "RPBE": [-1.23, 0.27, 9.3, 9.7, 10.0], "bonds_at_the_saddle": "Si–H 1.54 Å", "log10_prefactor": 12.0}, {"step": "SiH3* → SiH2* + H*", "times": "2", "rev-vdW-DF2": [-0.27, 0.48, 8.3, 9.1, 9.6], "r²SCAN+rVV10": [-0.37, 0.5, 8.2, 9.0, 9.5], "optB88-vdW": [-0.17, 0.59, 7.2, 8.2, 8.8], "RPBE": [-0.21, 0.56, 7.5, 8.4, 9.1], "bonds_at_the_saddle": "Si–H 2.18 Å", "log10_prefactor": 13.3}, {"step": "SiH2* → SiH* + H*", "times": "2", "rev-vdW-DF2": [-0.47, 0.27, 10.9, 11.3, 11.6], "r²SCAN+rVV10": [-0.57, 0.28, 10.8, 11.3, 11.6], "optB88-vdW": [-0.46, 0.3, 10.6, 11.1, 11.4], "RPBE": [-0.48, 0.26, 11.0, 11.4, 11.7], "bonds_at_the_saddle": "Si–H 2.05 Å", "log10_prefactor": 13.7}, {"step": "SiH* → Si* + H*", "times": "2", "rev-vdW-DF2": [-0.23, 0.49, 8.5, 9.3, 9.8], "r²SCAN+rVV10": [-0.21, 0.64, 6.9, 7.9, 8.7], "optB88-vdW": [-0.22, 0.51, 8.2, 9.1, 9.7], "RPBE": [-0.18, 0.52, 8.1, 8.9, 9.6], "bonds_at_the_saddle": "Si–H 2.09 Å", "log10_prefactor": 13.6}, {"step": "2 H* → H2*", "times": "4", "values": "as above"}, {"step": "H2* → H2(g)", "times": "4", "values": "as above"}]}, {"dose": "H2", "sum": "1/2 CCC* + 1/2 H2(g) + 1/2 O* → 1/2 C2H2(g) + 1/2 CO(g)", "steps": [{"step": "CCC* → C2* + C*", "times": "1/2", "rev-vdW-DF2": [-0.04, 1.38, -1.0, 1.5, 3.3], "r²SCAN+rVV10": [-0.2, 1.51, -2.3, 0.4, 2.3], "optB88-vdW": [-0.09, 1.35, -0.6, 1.8, 3.5], "RPBE": [0.04, 1.48, -2.0, 0.7, 2.6], "bonds_at_the_saddle": "C–C 1.91 Å", "log10_prefactor": 13.7}, {"step": "H2(g) → H2*", "times": "1/2", "rev-vdW-DF2": [-0.14, 0.0, 4.8, 4.7, 4.7], "r²SCAN+rVV10": [-0.17, 0.0, 5.1, 5.0, 4.9], "optB88-vdW": [-0.11, 0.0, 4.4, 4.4, 4.5], "RPBE": [0.06, 0.06, 2.6, 2.9, 3.2]}, {"step": "H2* → 2 H*", "times": "1/2", "rev-vdW-DF2": [-0.97, 0.32, 10.5, 10.9, 11.2], "r²SCAN+rVV10": [-1.15, 0.31, 10.7, 11.1, 11.3], "optB88-vdW": [-0.96, 0.37, 10.1, 10.5, 10.9], "RPBE": [-0.93, 0.36, 10.1, 10.6, 10.9], "bonds_at_the_saddle": "H–H 1.20 Å", "log10_prefactor": 13.8}, {"step": "C2* + H* → CHC*", "times": "1/2", "rev-vdW-DF2": [0.05, 1.29, -0.3, 2.0, 3.6], "r²SCAN+rVV10": [0.19, 1.46, -2.1, 0.6, 2.4], "optB88-vdW": [0.07, 1.34, -0.8, 1.6, 3.3], "RPBE": [-0.05, 1.27, -0.1, 2.2, 3.8], "bonds_at_the_saddle": "C–H 1.63 Å", "log10_prefactor": 13.4}, {"step": "CHC* + H* → C2H2*", "times": "1/2", "rev-vdW-DF2": [-0.2, 0.66, 6.2, 7.4, 8.2], "r²SCAN+rVV10": [-0.22, 0.8, 4.8, 6.2, 7.2], "optB88-vdW": [-0.19, 0.73, 5.4, 6.7, 7.7], "RPBE": [-0.35, 0.64, 6.4, 7.5, 8.3], "bonds_at_the_saddle": "C–H 1.53 Å", "log10_prefactor": 13.2}, {"step": "C2H2* → C2H2(g)", "times": "1/2", "rev-vdW-DF2": [2.54, 2.54, -9.1, -4.5, -1.3], "r²SCAN+rVV10": [2.76, 2.76, -11.5, -6.5, -3.0], "optB88-vdW": [2.46, 2.46, -8.3, -3.9, -0.8], "RPBE": [1.9, 1.9, -2.3, 1.1, 3.5], "log10_prefactor": 17.8}, {"step": "C* + O* → CO*", "times": "1/2", "values": "as above"}, {"step": "CO* → CO(g)", "times": "1/2", "values": "as above"}]}]}, "competing_reactions": {"fastest_steps_of_each_reactant_and_ligand": {"Zr(CH3O)(MeCp)2(CH3)*": [{"step": "Zr(CH3O)(MeCp)2(CH3)* → Zr(CH3O)(MeCp)2* + CH3*", "values": "as above"}, {"step": "Zr(CH3O)(MeCp)2(CH3)* → Zr(CH3O)(MeCp)2(CH2)* + H*", "rev-vdW-DF2": [-0.82, 0.75, 6.5, 7.6, 8.5], "r²SCAN+rVV10": [-0.86, 0.85, 5.4, 6.8, 7.7], "optB88-vdW": [-0.86, 0.77, 6.3, 7.4, 8.3], "RPBE": [-0.5, 1.01, 3.7, 5.3, 6.5], "bonds_at_the_saddle": "C–H 1.57 Å", "log10_prefactor": 14.2}, {"step": "Zr(CH3O)(MeCp)2(CH3)* → Zr(CH3O)(MeCp)2(CH3)(g)", "rev-vdW-DF2": [1.42, 1.42, 5.2, 7.6, 9.3], "r²SCAN+rVV10": [1.62, 1.62, 3.0, 5.8, 7.8], "optB88-vdW": [1.5, 1.5, 4.3, 6.9, 8.7], "RPBE": [-0.06, 0.0, 13.0, 13.1, 13.1], "log10_prefactor": 20.1}], "SiH4*": [{"step": "SiH4* → SiH4(g)", "rev-vdW-DF2": [0.35, 0.35, 11.6, 12.1, 12.4], "r²SCAN+rVV10": [0.35, 0.35, 11.6, 12.1, 12.4], "optB88-vdW": [0.36, 0.36, 11.5, 12.0, 12.3], "RPBE": [-0.14, 0.0, 13.0, 13.1, 13.1], "log10_prefactor": 15.2}, {"step": "SiH4* → SiH3* + H*", "values": "as above"}], "H2*": [{"step": "H2* → H2(g)", "values": "as above"}, {"step": "H2* → 2 H*", "values": "as above"}], "CH3*": [{"step": "CH3* → CH2* + H*", "values": "as above"}, {"step": "CH3* → CH3(g)", "rev-vdW-DF2": [2.82, 2.82, -12.3, -7.3, -3.8], "r²SCAN+rVV10": [2.79, 2.79, -12.0, -7.1, -3.6], "optB88-vdW": [2.76, 2.76, -11.7, -6.8, -3.4], "RPBE": [2.29, 2.29, -6.7, -2.7, 0.1], "log10_prefactor": 17.5}], "(MeCp)*": [{"step": "(MeCp)* → cyclo[C(CH2)CHCHCHCH]* + H*", "values": "as above"}], "CH3O*": [{"step": "CH3O* → CH3* + O*", "values": "as above"}, {"step": "CH3O* → HCHO* + H*", "rev-vdW-DF2": [0.39, 1.63, -3.5, -0.8, 1.1], "r²SCAN+rVV10": [0.4, 1.74, -4.7, -1.7, 0.3], "optB88-vdW": [0.4, 1.7, -4.3, -1.4, 0.6], "RPBE": [0.45, 1.81, -5.4, -2.3, -0.2], "bonds_at_the_saddle": "C–H 1.76 Å", "log10_prefactor": 13.5}]}, "the_precursor_alone": {"about": "One dose and purge of the precursor on the clean face at 400 °C, in rev-vdW-DF2's simulation.", "gases_given_off_less_taken_up_per_nm2": {"H2(g)": 5.7, "Zr(CH3O)(MeCp)2(CH3)(g)": -1.3, "MeCpH(g)": 0.52, "cyclo[C(CH2)CHCHCHCH](g)": 0.021, "HCHO(g)": 0.011}, "left_on_each_nm2": {"Si*": 5.0, "Zr(cyclo[C(CH2)CHCHCHCH])*": 1.3, "O*": 1.3, "CCC*": 0.86, "cyclo[C(CH)CCHCHCH]*": 0.54, "cyclo[CCCHCHCH]*": 0.27}, "one_of_its_routes": "Zr(CH3O)(MeCp)2(CH3)(g) → Zr(cyclo[C(CH2)CHCHCHCH])* + MeCpH(g) + 2/3 CCC* + 3 H2(g) + O*", "steps": [{"step": "Zr(CH3O)(MeCp)2(CH3)(g) → Zr(CH3O)(MeCp)2(CH3)*", "values": "as above"}, {"step": "Zr(CH3O)(MeCp)2(CH3)* → Zr(CH3O)(MeCp)2* + CH3*", "values": "as above"}, {"step": "Zr(CH3O)(MeCp)2* → Zr(MeCp)2* + CH3O*", "values": "as above"}, {"step": "Zr(MeCp)2* → Zr(MeCp)* + (MeCp)*", "values": "as above"}, {"step": "Zr(MeCp)* → Zr(cyclo[C(CH2)CHCHCHCH])* + H*", "values": "as above"}, {"step": "CH3O* → CH3* + O*", "values": "as above"}, {"step": "CH3* → CH2* + H*", "times": "2", "values": "as above"}, {"step": "CH2* → CH* + H*", "times": "2", "values": "as above"}, {"step": "CH* → C* + H*", "times": "4/3", "values": "as above"}, {"step": "CH* + C* → CHC*", "times": "2/3", "values": "as above"}, {"step": "CHC* → C2* + H*", "times": "2/3", "values": "as above"}, {"step": "(MeCp)* + H* → MeCpH*", "rev-vdW-DF2": [0.14, 0.91, 3.7, 5.3, 6.4], "r²SCAN+rVV10": [0.12, 0.97, 3.1, 4.8, 6.0], "optB88-vdW": [0.18, 0.97, 3.1, 4.8, 6.0], "RPBE": [0.29, 0.93, 3.5, 5.1, 6.3], "bonds_at_the_saddle": "C–H 1.46 Å", "log10_prefactor": 13.3}, {"step": "MeCpH* → MeCpH(g)", "rev-vdW-DF2": [1.5, 1.5, 3.3, 6.0, 7.8], "r²SCAN+rVV10": [1.71, 1.71, 1.1, 4.1, 6.2], "optB88-vdW": [1.47, 1.47, 3.7, 6.3, 8.1], "RPBE": [0.06, 0.06, 13.0, 13.1, 13.1], "log10_prefactor": 19.2}, {"step": "C2* + C* → CCC*", "times": "2/3", "values": "as above"}, {"step": "2 H* → H2*", "times": "3", "values": "as above"}, {"step": "H2* → H2(g)", "times": "3", "values": "as above"}]}, "by_thermodynamics": {"about": "Each reactant's most favourable overall reaction by itself or with the film, whatever its rate, among the calculated solids and this network's gases, by rev-vdW-DF2's free energy at 300 °C.", "Zr(CH3O)(MeCp)2(CH3)": {"reaction": "29/2 ZrSi2(s) + Zr(CH3O)(MeCp)2(CH3)(g) → 1/2 ZrO2(s) + 15 ZrSi(s) + 14 SiC(s) + 10 H2(g)", "electronic energy, and free energy at 200, 300 and 400 °C with each gas at 1 bar, in eV": {"rev-vdW-DF2": [-6.92, -12.7, -13.47, -14.23], "r²SCAN+rVV10": [-8.97, -14.75, -15.51, -16.28], "optB88-vdW": [-8.27, -14.05, -14.82, -15.59], "RPBE": [-3.07, -8.85, -9.62, -10.38]}, "agreement": "The functionals agree on the sign at 300 °C, where they differ by up to 5.89 eV, or 44% of its mean size."}, "SiH4": {"reaction": "SiH4(g) → Si(s) + 2 H2(g)", "electronic energy, and free energy at 200, 300 and 400 °C with each gas at 1 bar, in eV": {"rev-vdW-DF2": [-0.24, -0.74, -0.84, -0.94], "r²SCAN+rVV10": [-0.18, -0.69, -0.78], "optB88-vdW": [-0.2, -0.7, -0.8, -0.9], "RPBE": [0.0, -0.51, -0.6, -0.7]}}, "H2": "none"}, "decomposition_in_the_gas": {"method": "Single points in Gaussian bases in our DFT code, on PBE0-D3(BJ) structures, for the single steps that a search with the learned potential OrbMol-v2 found likeliest. Saddles have transition-state theory's rates, and bonds that break without one a ceiling, from rejoining at every collision. The rates are for 10 Pa of the vapour in 100 Pa of N2, and are forward ones alone, so less is lost where the products rejoin. Surfaces, chains and routes of several steps aren't counted, and can be far faster. Against 5 measured rates of silanes' and aluminium alkyls' eliminations at high pressure, the rates were off by a mean factor of 18.1 in ωB97M-V, 19.8 in PBE0-D3(BJ) and 86.0 in r²SCAN-D4. As free-energy barriers, in ωB97M-V, 8 differences between them of over 0.2 eV (0.68 on average) were 29% off, and 100% had the right sign. So ωB97M-V missed our pass mark (tenfold, with differences under 50% off and 85% right in sign). No transition metal's rate was checked, nor the slowing at low pressure. These rates aren't in the simulation.", "Zr(CH3O)(MeCp)2(CH3)": {"fastest_at_400_°C": "Zr(CH3O)(MeCp)2(CH3) → Zr(HCHO)(MeCp)2 + CH4", "log10 of the calculated channels' forward rate per second at 200, 300 and 400 °C": {"ωB97M-V": [-4.4, -1.5, 0.6], "PBE0-D3(BJ)": [-2.4, 0.2, 2.0], "r²SCAN-D4": [-1.9, 0.6, 2.4], "ωB97M(2)": [-3.8, -0.9, 1.0]}}, "SiH4": {"fastest_at_400_°C": "SiH4 → SiH2 + H2", "doubts": ["This molecule is one of the check's. At 837 °C and high pressure, ωB97M-V's rate for single molecules is 7.4 times too slow."], "log10 of the calculated channels' forward rate per second at 200, 300 and 400 °C": {"ωB97M-V": [-13.9, -9.4, -6.3], "PBE0-D3(BJ)": [-14.8, -10.2, -6.9], "r²SCAN-D4": [-15.2, -10.5, -7.2], "ωB97M(2)": [-14.9, -10.2, -7.0], "CCSD(T)": [-14.4, -9.8, -6.7]}}, "H2": {"fastest_at_400_°C": "H2 → 2 H", "log10 of a ceiling on the calculated channels' forward rate per second at 200, 300 and 400 °C": {"ωB97M-V": [-39.8, -31.6, -25.8], "PBE0-D3(BJ)": [-38.0, -30.1, -24.5], "r²SCAN-D4": [-39.4, -31.3, -25.6], "ωB97M(2)": [-39.8, -31.6, -25.8], "CCSD(T)": [-40.2, -31.9, -26.1]}}}}, "simulated_growth": {"about": "Simulated every 25 °C. Growth is the metal's atoms a nm² in the last cycle, and counts from 0.15. It's unlimited, as in chemical vapour deposition, if it's over 30 or if a dose of the precursor by itself still deposits over a quarter as much after 200 to 1,900 s of it, on the shared steps, which lack any traps or routes that this cycle's add. That deposit may then still be changing, by tenfold or more. What one reactant deposits otherwise is named at about that share, and etching is a net loss of the metal. Such rates assume an endless supply of gas. Self-limited growth needn't be saturated, since the cycle may clear the residues that stop a reactant by itself. A window is where growth is self-limited, the metal's share of the deposit is within 9 at.% of the film's, the precursor doesn't go on depositing with its residues, and no foreign solid is named. One is named only if it's favoured at the end of every dose (in unlimited growth, of the precursor's), among the elements and the incomplete set of compounds, nearly all binary, that were calculated. The face also has to hold over one atom a nm² of each of its foreign elements, even if only in whole ligands, so a solid may be favoured within a window too. Of several, the one that gains most for each of its atoms is named, though another may be more stable. All four functionals put every checked deposition from a halide, a carbonyl or RuO4 too far uphill, by about half of its enthalpy's mean size, so a lack of growth, or etching, may be false even where they agree.", "doubt": "The precursor's carbon has no sink in the model's main runs, so any that stays shuts the face, and limits the growth by assumption. A lack of deposition by the precursor alone, or a window's upper end, is therefore no sign that it's stable. In the other limit, if its carbon can also become graphite with no barrier, which may be too easy, the precursor alone first goes on depositing at 500 °C in rev-vdW-DF2. Only bare C atoms and chains become graphite, so any other fragments can jam the face, and delay that by over 100 K. Near or below the simulated amounts of O*, DFT's layers rebuild the face or react, so their saturation is unsure, and a real face may go on reacting.", "rev-vdW-DF2": {"outcomes": {"50 to 525 °C": "no growth of ZrSi2, with solid SiC favoured", "550 to 650 °C": "self-limited growth, with solid SiC favoured"}, "°C": [100, 150, 200, 250, 300, 350, 400], "Zr in a cycle": [0, 0, 0, 0, 0, 0, 0], "Si in a cycle": [0, 0, 0, 0, 0, 0, 0.0072], "Zr from the precursor alone, with no sink for its carbon": [0, 0, 0, 0, 0, 0, 0], "Zr from the precursor alone, if its residues can form solids, and its carbon graphite, with no barrier": [0, 0, 0, 0, 0, 0, 0], "still_changing_in_the_last_cycle": "450 to 550 °C", "C left in broken ligands by its first dose": [1.3, 9.0, 14, 18, 18, 17, 16], "at_400_°C_where_the_cycles_give_no_growth": {"left_on_each_nm2": {"Si*": 16, "O*": 2.6, "Zr(cyclo[C(CH2)CHCHCHCH])*": 2.3}, "most_limiting_step": "The face is still slowly filling with O, of which the doses remove less than they bring."}}, "r²SCAN+rVV10": {"outcomes": {"50 to 550 °C": "no growth of ZrSi2, with solid SiC favoured", "575 to 600 °C": "no growth of ZrSi2, with solid SiO2 favoured", "625 to 650 °C": "self-limited growth, with solid SiO2 favoured"}, "°C": [100, 150, 200, 250, 300, 350, 400], "Zr in a cycle": [0, 0, 0, 0, 0, 0, 0], "Si in a cycle": [0, 0, 0, 0, 0, 0, 0], "Zr from the precursor alone, with no sink for its carbon": [0, 0, 0, 0, 0, 0, 0], "Zr from the precursor alone, if its residues can form solids, and its carbon graphite, with no barrier": [0, 0, 0, 0, 0, 0, 0], "still_changing_in_the_last_cycle": "100 and 525 to 625 °C", "C left in broken ligands by its first dose": [1.5, 5.4, 16, 15, 16, 18, 17], "at_400_°C_where_the_cycles_give_no_growth": {"left_on_each_nm2": {"Si*": 16, "Zr(cyclo[C(CH2)CHCHCHCH])*": 2.1, "O*": 2.0, "CCC*": 0.58}, "most_limiting_step": "The face is still slowly filling with O, of which the doses remove less than they bring."}}, "optB88-vdW": {"outcomes": {"50 °C": "no growth of ZrSi2, with solid ZrO2 favoured", "75 to 500 °C": "no growth of ZrSi2, with solid SiC favoured", "525 to 550 °C": "no growth of ZrSi2, with solid SiO2 favoured", "575 °C": "self-limited growth, with solid SiO2 favoured", "600 to 650 °C": "self-limited growth, with solid SiC favoured"}, "°C": [100, 150, 200, 250, 300, 350, 400], "Zr in a cycle": [0, 0, 0, 0, 0, 0, 0], "Si in a cycle": [0, 0, 0, 0, 0, 0, 0.0064], "Zr from the precursor alone, with no sink for its carbon": [0, 0, 0, 0, 0, 0, 0], "Zr from the precursor alone, if its residues can form solids, and its carbon graphite, with no barrier": [0, 0, 0, 0, 0, 0, 0], "still_changing_in_the_last_cycle": "50 and 475 to 575 °C", "C left in broken ligands by its first dose": [1.5, 8.6, 17, 20, 18, 16, 16], "at_400_°C_where_the_cycles_give_no_growth": {"left_on_each_nm2": {"Si*": 16, "O*": 2.6, "Zr(cyclo[C(CH2)CHCHCHCH])*": 2.3}, "most_limiting_step": "The face is still slowly filling with O, of which the doses remove less than they bring."}}, "RPBE": {"outcomes": {"50 to 275 °C": "no growth of ZrSi2", "300 to 525 °C": "no growth of ZrSi2, with solid SiC favoured", "550 to 650 °C": "no growth of ZrSi2"}, "°C": [100, 150, 200, 250, 300, 350, 400], "Zr in a cycle": [0, 0, 0, 0, 0, 0, 0], "Si in a cycle": [0, 0, 0, 0, 0.0059, 0.015, 0.025], "Zr from the precursor alone, with no sink for its carbon": [0, 0, 0, 0, 0, 0, 0], "Zr from the precursor alone, if its residues can form solids, and its carbon graphite, with no barrier": [0, 0, 0, 0, 0, 0, 0], "still_changing_in_the_last_cycle": "400 to 425 °C", "C left in broken ligands by its first dose": [0, 0, 0, 0.0093, 0.015, 0.02, 0.027], "at_400_°C_where_the_cycles_give_no_growth": {"left_on_each_nm2": {"Si*": 6.6, "C*": 0.38, "Zr(cyclo[C(CH2)CHCHCHCH])*": 0.2, "O*": 0.2}, "most_limiting_step": "The face is still slowly filling with C, of which the doses remove less than they bring."}}, "rev-vdW-DF2, if every adsorbate crowds every other": {"50 °C": "no growth of ZrSi2, with solid SiC favoured", "75 to 200 °C": "no growth of ZrSi2, with solid ZrO2 favoured", "225 to 400 °C": "no growth of ZrSi2, with solid C favoured", "425 °C": "no growth of ZrSi2, with solid SiC favoured", "450 to 475 °C": "no growth of ZrSi2", "500 to 525 °C": "no growth of ZrSi2, with solid SiO2 favoured", "550 to 650 °C": "no growth of ZrSi2"}}, "one_simulated_cycle": {"about": "Cycle 100 of rev-vdW-DF2's simulation at 550 °C, on each nm². Only the largest amounts are given.", "doses": [{"dose": "Zr(CH3O)(MeCp)2(CH3)", "gases_given_off_less_taken_up": {"H2(g)": 1.4, "Zr(CH3O)(MeCp)2(CH3)(g)": -0.21, "cyclo[C(CH2)CHCHCHCH](g)": 0.1, "CO(g)": 0.038, "HCHO(g)": 0.011}, "left_after_its_purge": {"Si*": 16, "O*": 12, "CCC*": 1.4, "Zr(cyclo[C(CH2)CHCHCHCH])*": 0.14, "C*": 0.11}, "change_in_solids": {"ZrSi2(s)": 0.087}}, {"dose": "SiH4", "gases_given_off_less_taken_up": {"H2(g)": 1.1, "SiH4(g)": -0.42, "CO(g)": 0.062, "cyclo[C(CH2)CHCHCHCH](g)": 0.017}, "left_after_its_purge": {"Si*": 16, "O*": 12, "CCC*": 1.5, "C*": 0.12, "C2*": 0.057}, "change_in_solids": {"ZrSi2(s)": 0.093}}, {"dose": "H2", "gases_given_off_less_taken_up": {"H2(g)": -1.5, "C2H4(g)": 0.59, "C2H2(g)": 0.44, "CO(g)": 0.077, "CH3(g)": 0.0073}, "left_after_its_purge": {"Si*": 16, "O*": 11, "CCC*": 0.72, "C*": 0.35, "C2*": 0.11}, "change_in_solids": {"ZrSi2(s)": 0.032}}], "atoms_still_piling_up_in_each_cycle": {"O": 0.018}}, "simulated_window_up_to_400_°C": {"rev-vdW-DF2": "none", "r²SCAN+rVV10": "none", "optB88-vdW": "none", "RPBE": "none", "agreement": "No functional has one.", "rev-vdW-DF2, if every adsorbate crowds every other": "none", "rev-vdW-DF2, if the steps whose tops weren't found have no barrier": "none"}}